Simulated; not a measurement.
{"formula": "CaMgInSn", "space_group": "Pmmm", "property": "orbital make-up of the electronic states", "method": {"name": "r²SCAN, with Löwdin's projections of the states", "program": "our DFT code", "known_error": "In our tests on 61 crystals, our DFT code and VASP agreed within 0.05 eV on a centre and 1 point on a share nine times in ten, but another choice of orbitals often changes a share by 10 to 60% of itself, and typically moves a centre by 0.1 eV, or by 0.3 for an early metal's d and 0.7 for a metal's p."}, "notes": ["Our DFT code projects the states on free atoms' orbitals, made orthogonal by Löwdin's method, and our own script averages over energy, so counts and shares are approximate.", "A shell's centre is the mean energy of the middle 80% of its filled states, over all its element's atoms, and its marks are the means around their 10% and 90% points. Its count includes its share of the bonds, so a formally empty shell has one too.", "Energies are from the Fermi level, and states are counted down to −17 eV. A shell may have gaps between its marks, so its centre is a mean and needn't be a level. Weight in a distant band can pull a mark far out, and the centre too.", "Densities of states are of both spins, and are converged to about 5%, except beside narrow peaks and in dips. Those at the Fermi level are averaged over about 0.1 eV, so beside a steep edge they take in its tail.", "The rest of the states lies in shells that aren't named, such as most elements' outer s, or in no orbital, as between the atoms. Most metals' empty p shells aren't projected on, so their neighbours' counts and shares take in part of that weight.", "The empty d shell of Ca is projected on for the shares, and not for the counts.", "The d shell of Ca is wide enough to take in part of the neighbours' states, so its weight at the Fermi level can be too high.", "These states are calculated without spin–orbit coupling, which would split In 5p and Sn 5p."], "values": {"filled_shells": {"In 5s": {"electrons_per_atom": 1.5, "centre_eV": -5.3, "lower_mark_eV": -8.0, "upper_mark_eV": -1.7}, "In 5p": {"electrons_per_atom": 2.6, "centre_eV": -2.44, "lower_mark_eV": -6.7, "upper_mark_eV": -0.6}, "Sn 5s": {"electrons_per_atom": 1.6, "centre_eV": -7.18, "lower_mark_eV": -8.7, "upper_mark_eV": -3.1}, "Sn 5p": {"electrons_per_atom": 3.4, "centre_eV": -2.31, "lower_mark_eV": -5.3, "upper_mark_eV": -0.7}}, "states_at_the_fermi_level_per_eV_per_atom": 0.33, "mean_states_per_eV_per_atom_in_ranges_from_the_fermi_level": {"−1.5 to 0 eV": 0.45, "−0.3 to 0 eV": 0.32, "0 to 0.3 eV": 0.38, "0 to 1.5 eV": 0.41}, "shares_at_the_fermi_level_percent": {"In 5p": 27, "Ca 3d": 24, "Sn 5p": 23, "In 5s": 7, "Sn 5s": 4, "the rest": 15}, "states_at_the_fermi_level_per_eV_per_atom_of_its_element": {"Ca 3d": 0.32, "In 5s": 0.097, "In 5p": 0.36, "Sn 5s": 0.051, "Sn 5p": 0.31}}, "structure": {"cell": {"a": 4.497, "b": 4.673, "c": 4.766}, "sites": [["Ca", "1a", 0, 0, 0], ["Mg", "1g", 0, 0.5, 0.5], ["In", "1d", 0.5, 0, 0.5], ["Sn", "1f", 0.5, 0.5, 0]], "relaxed_in": "r²SCAN", "starting_structure": "a calculated one from the Alexandria database"}, "ground_state": {"method": "r²SCAN", "program": "our DFT code", "energy_above_hull_meV_per_atom": 103, "magnetic_order": "none"}, "notes_on_the_results": {"notes": ["Within 1.5 eV of the Fermi level the density of states, per eV and atom and averaged over about 0.1 eV, is highest (0.57) at −1.15 eV. Within 1.5 eV of the Fermi level it is lowest (0.32) at −0.10 eV."]}, "run_times": {"this_property": ["Our DFT code, r²SCAN single point with density of states, 2 runs (4 atoms, 8×8×8 k-mesh, 2,940-point k-mesh for the density of states): 37 s each on 4 vCPUs (AMD EPYC).", "Of these, the runs added for the analysis of the shells (methods run: r²SCAN) used 2.5 vCPU-minutes.", "Of these, the runs added for the analysis of the Fermi level (methods run: r²SCAN) used 2.5 vCPU-minutes.", "A calculation may also rest on runs that weren't added for it."]}}